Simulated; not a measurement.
{"formula": "HfPtAu2", "space_group": "Pmmn", "property": "optical response and colour of a metal", "method": {"name": "r²SCAN", "program": "dft", "known_error": "In our tests on 21 metals, its reflectance near 633 nm missed the measured one by 4 percentage points in the median, but by 19 to 28 in copper, TiN and AuAl₂, and in an earlier test by 38 in VN."}, "notes": ["The spectrum is that of independent particles, without local fields or spin–orbit coupling. The free electrons' damping isn't calculated, but taken as 0.1 eV. The transitions between bands are smeared by 0.1 eV, and their lifetimes, which would smooth peaks and dips, are left out.", "A reflectance is a flat surface's at normal incidence, and the colour is that of its mirror reflection in daylight. They and ε are means over polarisations. The film is free-standing and has that mean ε, and the sunlight is AM1.5G. The sphere is far smaller than the wavelength, and a value for a range is a mean over photon energy. The dip is the lowest clear local minimum from 390 to 750 nm, and its place is only rough.", "r²SCAN puts the filled d bands of Au too high, so any transitions from them begin too low, in a true metal by some tenths of an eV.", "The lowest plasmon is taken as the first energy at which ε₁ rises through zero with an ε₂ under 2, or under 5 if that zero is sharp. The strongest peak of energy loss can lie far higher. Over 8 eV ε₁ often grazes zero, so the plasmon can be many eV wide, and another zero could have counted. Its energy hasn't been tested against measurement."], "values": {"unscreened_plasma_energy_of_free_electrons_eV": 4.33, "least_unscreened_plasma_energy_over_polarisations_eV": 3.66, "polarisation_of_plasmon_and_onset": "along b", "lowest_plasmon_eV": 12.49, "interband_onset_eV": null, "reflectance_percent": {"450 nm": 49, "550 nm": 47, "633 nm": 44, "650 nm": 44}, "permittivity_at_633_nm": {"ε1": 9.0, "ε2": 14}, "dip_in_reflectance": {"wavelength_nm": 740, "reflectance_percent": 41}, "interband_ε2": {"0.5 eV": 47, "0.75 eV": 28, "1 eV": 24, "1.25 eV": 19, "1.5 eV": 16, "2 eV": 14, "3 eV": 19, "5 eV": 12}, "colour_CIELAB": {"L*": 74, "a*": -1, "b*": -2, "C*": 2}, "sunlight_absorbed_by_an_opaque_piece_percent": 48, "daylight_through_a_10_nm_film_percent": 26, "width_of_hyperbolic_range_eV": 0.0, "absorption_of_a_small_sphere_in_water_um2_per_um3": {"400 to 700 nm": 10, "700 to 1350 nm": 7.1}, "mean_interband_ε2_from_800_to_2500_nm": 25}, "structure": {"origin_choice": 2, "cell": {"a": 4.838, "b": 5.648, "c": 5.084}, "sites": [["Hf", "2a", 0.25, 0.25, 0.1372], ["Pt", "2b", 0.25, 0.75, 0.137], ["Au", "4e", 0.25, 0.5026, 0.6462]], "relaxed_in": "r²SCAN", "starting_structure": "a calculated one from the Alexandria database"}, "ground_state": {"method": "r²SCAN", "program": "dft", "energy_above_hull_meV_per_atom": 21, "magnetic_order": "none"}, "notes_on_the_results": {"notes": ["The free electrons' plasma energy is 4.33 eV (4.3 along a, 4.9 along b and 3.7 along c). The plasmon is given for light polarised along b, where the crystal conducts best. That polarisation's ε₁ first rises through zero at 1.47 eV, but with an ε₂ of 20 that is too damped to count as a plasmon. The lowest zero that is sharp, or has little loss, is the plasmon at 12.49 eV.", "Up to 8 eV, the mean ε₂ of the transitions between bands has a local peak of 19 at 3.0 eV. For light polarised along b, the ε₂ of the transitions between bands is already over 1 at 0.3 eV, the lowest energy that is looked at, so no onset is given. A clear window, in which it stays under 1 just above the plasmon, is looked for only where the plasmon lies under 5 eV.", "At 633 nm, by axis, ε is 9.8 + 9.3i along a, 0.86 + 20i along b and 16 + 14i along c. Depending on the polarisation, it reflects 36% along a, 53% along b and 44% along c, a contrast of 17 points.", "Between 0.5 and 5 eV, a small sphere of it in water absorbs with its most prominent peak at 1.56 eV, where its cross-section for each volume is 10 μm² per μm³ and ε is 1.6 + 9.2i for the polarisation that absorbs most. By 5 eV that cross-section has risen further, to 44. The sphere's plasmon needs ε₁ near −3.5 and a small ε₂.", "From 0.70 eV to 1.50 eV, ε₁ is negative for one polarisation and positive for another, and that is the widest of several such stretches. But to count as hyperbolic it has to be larger in size than ε₂ in both, and no such range is 0.05 eV wide. Within that stretch it comes nearest at 0.88 eV, where ε is −19 + 18i along a, −19 + 42i along b and 9.9 + 25i along c."]}, "run_times": {"this_property": ["r²SCAN single point with independent-particle optics (8 atoms, 420 k-points, 210-point k-mesh for the optics, 146 bands, k·p interpolation between the k-points): 82 s on 4 vCPUs (AMD EPYC)."]}}